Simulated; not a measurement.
{"step": "SiH3SiH2SiH2* → SiH2SiH2* + SiH3*", "face": "TaSi₂(10-12)", "about": "Part of a network of reactions for the thermal atomic layer deposition of TaSi2 on itself. The slab was cut from the crystal at rev-vdW-DF2's lattice (a = 4.800, c = 6.586 Å), and is 7.6 Å thick, with its lowest 52% of atoms held and Si outermost. In rev-vdW-DF2 it had the lowest surface energy of 24 endings of 6 low-index faces that aren't polar, each in its smallest cell, at chemical potentials midway between those of the film's equilibria with its two neighbouring solids. In rev-vdW-DF2's tests of this slab with Cl, CO and an adatom, a finer k-mesh than the energies' moved an energy of adsorption by up to 0.009 eV (0.6%), a wider cell (where the site was the same) by 0.01 eV (0.7%), and more held layers by 0.06 eV (3.8%), where the percentages are of those energies' mean size.", "method": "Plane-wave PAW DFT in our DFT code. rev-vdW-DF2 made the structures and vibrations, from starts that learned potentials proposed, and r²SCAN+rVV10, optB88-vdW and RPBE are single points on those structures. optB88-vdW is close kin to rev-vdW-DF2, so their agreement shows little, and RPBE has no dispersion, so it binds large fragments too weakly. A star marks what is adsorbed. Each fragment is alone in its cell on a clean face, where a film that grows is crowded and rough. Energies are electronic, with no zero-point energy unless they say so. The slab is Ta27Si60, with its lowest 45 atoms held, in a cell of 1.53 nm² by 25 Å, with a dipole correction. Its k-mesh is 2×2 shifted for structures and 3×3 shifted for energies, which are extrapolated from a Gaussian smearing of 0.2 eV. Each energy had a search for lower electronic states. rev-vdW-DF2's also tested for a magnet, and the other methods have spin only where it found one. Wavenumbers are with the slab held still, so by the reduced mass the stretch of a bond to one of its atoms is too low, by up to about half where that atom is much the lighter. Reactants and products are each at their lowest found, and apart, from runs that aren't among those timed here. Atoms count as bonded within 1.22 times the sum of their covalent radii plus 0.1 Å, and hollows of different stacking aren't told apart.", "search": "The learned potential PET-MAD began 18 scans and 40 guesses with the bonds half made, and refined the lowest, which it also tried at 24 other places. Another learned potential climbed from 32 copies of the lowest tops. DFT tried 2 of the lowest paths, and a lower one may exist. Moves between sites and conformers are taken to be faster than the step. One calculator jumped between all these structures, which is the likely cause of any warning on its trajectory's energy.", "known_errors": ["Against 15 barriers of small molecules on Ru, Rh, Ir and NiAl, derived from measurements (three are those of functionals that match molecular beams, one of them RPBE), the mean absolute error was 0.41 eV (46% of the mean size) in rev-vdW-DF2, 0.50 (55%) in r²SCAN+rVV10, 0.35 (39%) in optB88-vdW and 0.16 (18%) in RPBE. On average rev-vdW-DF2 put the 7 from the gas 0.56 eV (77%) too low, the 5 splittings on the surface 0.29 eV (31%) too low and the 3 recombinations 0.28 eV (22%) too high. In rev-vdW-DF2, 29 differences between them of over 0.2 eV (0.87 on average) were 58% off, and 86% had the right sign. So rev-vdW-DF2 missed our pass mark (0.2 eV and 25%, with differences under 50% off and 85% right in sign). RPBE met it. Trends between faces are barely tested. No measured case had a halogen, a precursor or a large ligand, or was on Mo or a silicide.", "A random 162 steps were searched again on PET-MAD alone, about three times as hard and from another seed. In rev-vdW-DF2 its top was over 0.1 eV lower (about 14% of a typical barrier) in 24, and that much higher in 11. Only 10 of the lower ones were converged saddles that lead to the products, and those were at most 0.5 eV lower.", "As a test of the program alone, VASP made r²SCAN+rVV10 single points on the same structures for 1099 steps of smaller fragments without spin. Its barriers differed from our DFT code's by a mean 0.004 eV (0.6% of their mean size), and by at most 0.03."], "outcome": "The top is a saddle that was converged on DFT's forces, with a negative curvature along its mode. DFT relaxations from its two sides gave the structures before and after it. Those could stop at 0.05 eV/Å, so either may be a shelf and no true minimum.", "top_above_the_reactants_eV": {"rev-vdW-DF2": 0.27, "r²SCAN+rVV10": 0.29, "optB88-vdW": 0.44, "RPBE": 0.31, "range": "0.17 eV, 52% of their mean size (0.17 eV without RPBE)"}, "rates": {"about": "By transition-state theory, at kT/h over the highest in free energy of the top and the two sides, with no tunnelling, diffusion or count of equivalent paths. Where two fragments meet, a constant is per site, and is to be multiplied by both coverages. The adsorbate's atoms vibrate harmonically on a rigid slab, with imaginary modes and those under 50 cm⁻¹ raised to that, which understates the entropy of what is loosely bound.", "°C": [200, 300, 400], "forward": {"rev-vdW-DF2_zero_point_change_to_the_top_eV": -0.03, "rev-vdW-DF2_prefactor_over_the_top_at_300_°C_per_s": "4.8e+12", "log10_rate_constant_per_s": {"rev-vdW-DF2": [10.1, 10.6, 10.9], "r²SCAN+rVV10": [9.9, 10.4, 10.8], "optB88-vdW": [8.3, 9.1, 9.7], "RPBE": [9.7, 10.3, 10.6], "range": [1.8, 1.5, 1.2], "range_without_RPBE": [1.8, 1.5, 1.2]}}, "backward": {"rev-vdW-DF2_zero_point_change_to_the_top_eV": -0.04, "rev-vdW-DF2_prefactor_over_the_top_at_300_°C_per_s": "3.7e+12", "log10_rate_constant_per_s": {"rev-vdW-DF2": [1.7, 3.6, 4.9], "r²SCAN+rVV10": [1.1, 3.1, 4.5], "optB88-vdW": [0.4, 2.5, 4.0], "RPBE": [1.9, 3.8, 5.1], "range": [1.5, 1.3, 1.1], "range_without_RPBE": [1.3, 1.1, 0.9]}}}, "in_rev-vdW-DF2": {"apart": {"SiH3SiH2SiH2*": "Si to 1 Si and 1 Ta; H to 1 Ta (×3); Si to 1 Si and 2 Ta", "SiH2SiH2*": "Si to 1 Si and 1 Ta; Si to 2 Si and 2 Ta; H to 1 Ta", "SiH3*": "Si to 1 Si and 1 Ta; H to 1 Ta"}, "along_the_path": {"before": {"eV_against_the_top_on_the_structures_mesh": -0.09, "parting_Si4–Si7_Å": 2.4, "bonded": "Si to 1 Si and 2 Ta (×2); H to 1 Ta (×3)"}, "top": {"eV_against_the_top_on_the_structures_mesh": 0.0, "parting_Si4–Si7_Å": 2.67, "bonded": "Si to 2 Si and 2 Ta; H to 1 Ta (×3); Si to 1 Si; Si to 1 Si and 2 Ta"}, "after": {"eV_against_the_top_on_the_structures_mesh": -0.4, "parting_Si4–Si7_Å": 3.65, "bonded": "Si to 1 Si and 2 Ta; H to 1 Ta (×3); Si to 1 Si; Si to 2 Si and 2 Ta"}}, "at_the_top": {"bonds_to_the_slab_Å": {"Si1–Ta(s)": [2.68, 2.76], "Si1–Si(s)": [2.84, 2.91], "H3–Ta(s)": [1.93], "Si4–Si(s)": [2.5], "Si7–Si(s)": [2.49], "Si7–Ta(s)": [2.59, 2.62], "H9–Ta(s)": [1.92], "H10–Ta(s)": [1.89]}, "own_bonds_Å": {"Si1–H2": 1.51, "Si1–H3": 1.68, "Si1–Si4": 2.38, "Si4–H5": 1.5, "Si4–H6": 1.5, "Si4–Si7": 2.67, "Si7–H8": 1.49, "Si7–H9": 1.69, "Si7–H10": 1.76}, "bader_charge_e": -0.86, "bader_charges_e": {"Si1": 0.89, "Si4": 1.11, "Si7": 1.24}, "work_function_eV": {"clean": 4.94, "with_it": 4.61}, "d_band_centre_of_the_bonded_atoms_when_clean_eV": 0.62, "largest_move_of_a_slab_atom_Å": 0.14, "wavenumbers_cm-1": "69i 106 125 157 181 226 251 287 380 410 456 511 528 550 572 597 615 625 676 860 870 1156 1233 1359 1381 1491 2041 2080 2110 2131", "structure_Å": "Si1 0.00 0.00 1.16; H2 0.56 0.80 2.31; H3 1.29 -1.08 1.16; Si4 -1.26 -1.72 2.22; H5 -0.35 -2.36 3.23; H6 -2.52 -1.26 2.90; Si7 -2.92 -3.47 1.09; H8 -3.68 -3.72 2.35; H9 -1.82 -4.75 1.18; H10 -3.59 -1.89 0.71; Ta(s) -0.03 1.37 -1.14; Ta(s) 1.39 -1.46 -0.73; Si(s) -2.43 0.35 -0.41; Si(s) 2.39 0.98 -0.03; Si(s) -0.85 -2.67 -0.05; Ta(s) -3.27 -2.17 -1.13; Ta(s) -1.89 -5.06 -0.72"}}, "run_times": ["a search for a fragment's poses with the learned potential PET-MAD (97 atoms): 766 s on 16 vCPUs (AMD EPYC).", "a search for a step's saddles with the learned potential PET-MAD (97 atoms): 1,012 s on 16 vCPUs (AMD EPYC).", "rev-vdW-DF2 search for a saddle and its ends in our DFT code, with the learned potential PET-MAD choosing the steps (97 atoms): 1,264 s on 16 vCPUs (AMD EPYC).", "rev-vdW-DF2 relaxation of a slab in our DFT code (87 atoms): 36 s on 16 vCPUs (AMD EPYC).", "rev-vdW-DF2 single point on a slab in our DFT code, with a search for lower electronic states, 3 runs (87 to 97 atoms): 24 to 421 s each on 16 vCPUs (AMD EPYC).", "r²SCAN+rVV10 single point on a slab in our DFT code, with a search for lower electronic states, 2 runs (87 to 97 atoms): 135 to 242 s each on 16 vCPUs (AMD EPYC).", "optB88-vdW single point on a slab in our DFT code, with a search for lower electronic states, 2 runs (87 to 97 atoms): 43 to 97 s each on 16 vCPUs (AMD EPYC).", "RPBE single point on a slab in our DFT code, with a search for lower electronic states, 2 runs (87 to 97 atoms): 48 to 73 s each on 16 vCPUs (AMD EPYC).", "searches for saddles and their ends with a learned potential, and not DFT (97 atoms): 40 s on one shared H100.", "rev-vdW-DF2 force constants of an adsorbate by finite differences in our DFT code, 2 runs (97 atoms): 638 to 728 s each on 16 vCPUs (AMD EPYC)."]}